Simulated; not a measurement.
{"material": "A stack of α-In₂Se₃-type In₂S₃ (fourfold side up), α-In₂Se₃-type In₂S₃ (fourfold side down) and α-In₂Se₃-type In₂S₃ (fourfold side down), from the bottom, stacked as AcBbA BaAcB AbBcA", "series": ["3 layers of α-In₂Se₃-type In₂S₃: the stacking changes"], "method": "Plane-wave PAW DFT in VASP, with static nuclei and a dipole correction, for a free-standing stack. It's relaxed in r²SCAN+rVV10 at 380 eV and 12×12 k-points, and again in each of rev-vdW-DF2, optB86b-vdW and LDA, on that method's own lattice. The lattice is the lone layer's. HSE06-D3(BJ) gives single points on the r²SCAN+rVV10 structures, at 350 eV and 6×6 k-points. Levels are generalised Kohn–Sham ones, on the mesh and the lines of symmetry, or for HSE06 on its mesh and at the main method's edges and valleys. Spin–orbit coupling is left out unless it's named, and starts with spin were tried in r²SCAN+rVV10. Each layer's type of structure is assumed, and it may never have been made in that form. The stacking is chosen, and keeps its threefold symmetry. It needn't be the lowest. Where a gap is closed, or so small that the smearing lets charge cross it, those k-points are too few. So unless a doubt says otherwise, the levels there, and any step and moved electrons, are from single points with 30×30 k-points and a smearing of 0.01 eV. So is the binding energy, while the structures keep the usual settings. The FFT grids are set by hand, so that compared runs share them, and VASP warns wherever one is under its accurate size.", "definitions": "A stacking's letters are its planes' sites from the bottom, with capitals for the anions and a space between layers. Two layers are parallel if the sites run the same way from the first plane of each to its second. The binding energy is against the layers alone on the same lattice, per area of one interface, and a spacing is between the facing planes of atoms. The potential's step is the electrostatic potential in the vacuum above less that below, and so is positive where the dipole points up. An electron's vacuum level is that much higher below than above. The polarisation is the dipole per area, which is ε₀ times the step. The moved electrons are those that cross the middle of a gap as the layers are put together.", "known_errors": ["Against measurements, r²SCAN+rVV10's mean absolute error, as a share of their mean, is 16% for the steps of BN's and four dichalcogenides' parallel stacks of 2 to 6 layers (chiefly Wang et al., arXiv:2108.07659, and Cao et al., arXiv:2407.20303; 14 values, mostly too low; 18% in changes between like cases, with 13 of 16 the right way; mark met); 0.3% for hexagonal layers' lattice constants, against their bulk crystals' (11 values, mostly too high; 2.2% in changes between like cases, with 53 of 53 the right way; mark met); 1.6% for the distances between layers' middles, against their bulk crystals' (13 values, mostly too high; 3.4% in changes between like cases, with 67 of 67 the right way; mark met). The marks are our own, and were set beforehand.", "r²SCAN+rVV10's steps are 10% off measured ones in bilayers and 20% in thicker stacks, for BN and dichalcogenides. It puts MoS₂'s above those of WS₂, MoSe₂ and WSe₂, where the one study of all four puts it lowest.", "The LDA has no long-range dispersion. Its binding energies in an early sample of bilayers differ from r²SCAN+rVV10's by 34% (144 cases, mostly below, and 50% at worst).", "Band edges and gaps weren't checked against measurements. These methods' gaps, HSE06's included, are usually under a free layer's quasiparticle gap."], "doubts": ["Some of these results are doubtful; see the notes after them."], "layers": [{"layer": "α-In₂Se₃-type In₂S₃ (fourfold side up)", "structure": "of α-In₂Se₃'s type", "r²SCAN+rVV10": {"own_lattice_constant_A": 3.868, "strain_percent": 0.0, "size_of_its_own_step_V": 1.64}}, {"layer": "α-In₂Se₃-type In₂S₃ (fourfold side down)", "structure": "of α-In₂Se₃'s type", "r²SCAN+rVV10": {"own_lattice_constant_A": 3.868, "strain_percent": 0.0, "size_of_its_own_step_V": 1.64}}], "each_layer_against_the_one_below": ["parallel", "antiparallel"], "lattice_constant_A": {"r²SCAN+rVV10": 3.868, "rev-vdW-DF2": 3.891, "optB86b-vdW": 3.882, "LDA": 3.824}, "binding_energy_meV_per_A2": {"r²SCAN+rVV10": 15.77, "LDA": 9.68}, "spacings_from_the_bottom_A": {"r²SCAN+rVV10": [3.049, 3.007], "rev-vdW-DF2": [3.004, 2.925], "optB86b-vdW": [3.0, 2.927], "LDA": [2.877, 2.801]}, "potential's_step_mV": {"r²SCAN+rVV10": -1444.0, "rev-vdW-DF2": -960.3, "optB86b-vdW": -976.4, "LDA": -1050.7, "HSE06-D3(BJ)": -1762.9}, "methods_agree_on_its_sign": "yes", "polarisation_pC_per_m": {"r²SCAN+rVV10": -12.785, "rev-vdW-DF2": -8.503, "optB86b-vdW": -8.645, "LDA": -9.303, "HSE06-D3(BJ)": -15.609}, "rise_of_the_mean_potential_at_the_atoms_from_each_layer_to_the_next_mV": {"r²SCAN+rVV10": [65.3, -1509.6], "rev-vdW-DF2": [139.6, -1117.5], "rev-vdW-DF2 with spin–orbit coupling": [139.6, -1116.0], "optB86b-vdW": [139.4, -1133.2], "LDA": [140.1, -1210.8], "HSE06": [-7.7, -1732.3]}, "electrons_moved_up_across_each_gap_1e12_per_cm2": {"r²SCAN+rVV10": [-1.38, -4.13]}, "note_on_the_edges": "In r²SCAN+rVV10, rev-vdW-DF2, rev-vdW-DF2 with spin–orbit coupling, optB86b-vdW and LDA the filled and empty bands cross or nearly touch, so there is little or no gap.", "gap_eV": {"HSE06": 0.122}, "valence_and_conduction_edges_against_the_vacuum_above_eV": {"HSE06": [-7.761, -7.639]}, "their_places": {"HSE06": ["0.25 of the way from Γ to M, with 0%, 0% and 100% on the layers from the bottom", "Γ, with 50%, 48% and 2% on the layers from the bottom"]}, "r²SCAN+rVV10_structure": {"cell_A": [[3.3495, -1.9338, 0.0], [3.3495, 1.9338, 0.0], [0.0, 0.0, 40.0]], "fractional_positions": {"S": "0.0000 0.0000 0.1858; 0.3333 0.3333 0.2566; 0.0000 0.0000 0.3447; 0.3333 0.3333 0.4210; 0.0000 0.0000 0.5091; 0.3333 0.3333 0.5798; 0.0000 0.0000 0.6550; 0.3333 0.3333 0.7431; 0.0000 0.0000 0.8139", "In": "0.6667 0.6667 0.2158; 0.3333 0.3333 0.3162; 0.0000 0.0000 0.4495; 0.6667 0.6667 0.5497; 0.3333 0.3333 0.6834; 0.6667 0.6667 0.7838"}}, "notes_on_the_results": {"doubts": ["In r²SCAN+rVV10, rev-vdW-DF2, rev-vdW-DF2 with spin–orbit coupling, optB86b-vdW, LDA and HSE06 the gap of the stack is under 0.15 eV, or closed (bands that overlap can show as a negative gap, or as a small positive one). So small a gap is rough, since the k-mesh and the smearing can move it by a few hundredths of an eV or more."]}, "run_times": ["r²SCAN+rVV10 relaxation in VASP, 3 runs (5 atoms): 181 to 215 s each on 8 vCPUs (AMD EPYC).", "r²SCAN+rVV10 relaxation in VASP (15 atoms): 1,562 s on 16 vCPUs (AMD EPYC).", "r²SCAN+rVV10 single point and bands in VASP, 2 runs (15 atoms): 513 to 915 s each on 32 vCPUs (AMD EPYC, Intel Xeon).", "r²SCAN+rVV10 single points in VASP (5 atoms): 160 s on 32 vCPUs (AMD EPYC).", "rev-vdW-DF2 relaxation in VASP, 3 runs (5 to 15 atoms): 152 to 1,142 s each on 8 vCPUs (AMD EPYC).", "rev-vdW-DF2 single point and bands in VASP (15 atoms): 387 s on 16 vCPUs (AMD EPYC).", "rev-vdW-DF2 single point and bands with spin–orbit coupling in VASP, 2 runs (15 atoms): 1,344 to 6,918 s each on 32 vCPUs (AMD EPYC, Intel Xeon).", "rev-vdW-DF2 single point and bands in VASP (15 atoms): 541 s on 32 vCPUs (AMD EPYC).", "rev-vdW-DF2 single points in VASP (5 atoms): 64 s on 16 vCPUs (AMD EPYC).", "optB86b-vdW relaxation in VASP, 3 runs (5 to 15 atoms): 141 to 1,257 s each on 8 vCPUs (AMD EPYC).", "optB86b-vdW single point and bands in VASP (15 atoms): 306 s on 16 vCPUs (AMD EPYC).", "optB86b-vdW single point and bands in VASP (15 atoms): 343 s on 32 vCPUs (Intel Xeon).", "optB86b-vdW single points in VASP (5 atoms): 153 s on 16 vCPUs (Intel Xeon).", "LDA relaxation in VASP, 3 runs (5 to 15 atoms): 60 to 730 s each on 8 vCPUs (AMD EPYC, Intel Xeon).", "LDA single point and bands in VASP (15 atoms): 500 s on 16 vCPUs (AMD EPYC).", "LDA single point and bands in VASP (15 atoms): 638 s on 32 vCPUs (Intel Xeon).", "LDA single points in VASP (5 atoms): 129 s on 16 vCPUs (Intel Xeon).", "r²SCAN+rVV10 single points with spin in VASP (15 atoms): 2,113 s on 16 vCPUs (AMD EPYC).", "r²SCAN+rVV10 single points of the layers, together and alone, in VASP (15 atoms): 1,649 s on 32 vCPUs (Intel Xeon).", "HSE06-D3(BJ) single point in VASP (15 atoms): 3,161 s on 32 vCPUs (Intel Xeon)."]}